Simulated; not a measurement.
{"property": "binding of a point defect to a dislocation", "host": "ZnSe", "host_structure": "zinc-blende", "dislocation": "30° Shockley partial", "burgers_vector": "1/6⟨112⟩, 2.31 Å long", "line": "⟨110⟩", "glide_plane": "{111}", "core": "Se core", "form": "a bonding that the learned potential proposed", "defect": "S in place of Se", "series": ["Substitutes for Se, and its vacancy, at the 30° Shockley partial (Se core) in ZnSe, by defect", "S in place of Se at the dislocations of ZnSe, by dislocation"], "definition": "The defect's energy in the perfect crystal less that at its best place found at the core, each over the same cell without it, so that a positive value means attraction. The defect is defined by the atoms added and removed, and may take any shape. The main value has the Fermi level at the middle of each method's own gap, and on each side the charge that HSE06 makes stable there, among those found. The cores' own bands keep their filling.", "cell": "A periodic cell of 576 atoms, 16.0 Å long along the line, has two straight dislocations of opposite sign, joined by a ribbon of intrinsic stacking fault. Each lies 19 Å from the nearest other, and the cell was strained to cancel its mean stress, except along the line. The two cores are chemically unlike, and can carry opposite charges, which shifts each one's electrostatic potential. One dislocation takes the defect.", "method": "Plane-wave PAW DFT in our DFT code, at 0 K, with no vibrations or spin–orbit coupling. Every run has a cutoff of 330 eV (the middle of its fade, and below the program's default for many elements), with our DFT code's larger frozen core for Se, and Gaussian smearing of 0.01 eV. r²SCAN relaxed the structures, at its own lattice. The values in HSE06 and a dielectric-dependent r²SCAN hybrid (15.6% exact exchange, which is 1/ε∞ in r²SCAN) are single points on those. Each supercell's energy follows our DFT code's search for lower electronic states, magnetic ones included. The reference is a perfect supercell of 576 atoms with the same length along the line. Forces are under 0.02 eV/Å, at the k-point (¼, ¼, ¼). Charged cells have Kumagai and Oba's correction, with r²SCAN's static permittivity (a mean of 9.5), and the two cells are aligned by the potential at the atoms farthest from the cores. A charge counts only where our own test finds its carriers bound to the defect, and not spread through the cell or along a core. A carrier that only a hybrid's own relaxation would trap is missed.", "search": "At the core the learned potential PET-MAD made 68 relaxations, from unlike sites and from random leaps. At each charge of the main search another learned potential relaxed 47 starts. DFT relaxed 22 structures: the lowest of those and some sites picked for their strain or bonding, and at other charges its own lowest and some with a bond opened. The perfect crystal was searched likewise, with 3 in DFT.", "known_errors": "This kind of calculation missed its small check against measurements. In Si, r²SCAN binds neutral O 44% and neutral B 90% more strongly than measured, and neutral Au 53% more weakly, though measurements average over sites. A weaker check of sites, mostly against images of nitride alloys, passed with 9 of 10: in eight cases in GaN, AlN and diamond (four from one experiment) r²SCAN puts the solute on the observed side of the core, as its size alone would, and in GaN it picks the dislocation that gathers more Al, but not the one that gathers more Mg. Binding energies in other hosts, and the charge levels, are unchecked. In 15 repeats, a cell with 1.8 times the atoms changed r²SCAN's binding by 0.025 eV (3%) on average, and by up to 0.08 eV (20%) for a charged dopant in GaAs. In 5, a longer line changed it by 0.016 eV (1%) on average. In 29 random cases, two searches from different seeds, one twice as wide and neither with exchanges of atoms, gave main values within 0.05 eV in 25. For a vacancy and an interstitial in SiC they differed by 0.6 and 0.7 eV (19 and 66%). In 6 cases the energy at some charge differed by over 0.1 eV, so the other charges and the levels are less sure. On 67 bindings in 14 semiconductors, r²SCAN in VASP differed by 0.024 eV (2%) on average, and at most by 0.18 eV (43%), for Cu in InP. That leaves out five in which VASP ended in another spin state, and those in which it gave no value. In 58 tests of r²SCAN, PBEsol and RPBE on small cells, these settings gave forces within 0.5% of those at 600 eV with the default cores.", "charge": {"at_the_core": 0, "in_the_perfect_crystal": 0}, "binding_energy_eV": {"r²SCAN": 0.07, "HSE06": 0.06, "dielectric-dependent r²SCAN hybrid": 0.08}, "agreement": "All find attraction. They span 0.02 eV, or 29% of their mean size.", "by_charge": {"+3": {"r²SCAN at the core": "4 Zn at 2.32–2.38 Å, 1.0 μB, but not stable while the clean core is neutral, so the core itself may hold these carriers", "r²SCAN in the perfect crystal": "not calculated"}, "+2": {"r²SCAN at the core": "3 Zn at 2.26–2.27 Å, 0.0 μB, but not stable while the clean core is neutral, so the core itself may hold these carriers", "r²SCAN in the perfect crystal": "leaves holes in a band"}, "+1": {"r²SCAN at the core": "3 Zn at 2.26 Å, 1.0 μB, but not stable while the clean core is neutral, so the core itself may hold these carriers", "r²SCAN in the perfect crystal": "not calculated"}, "0": {"r²SCAN at the core": "3 Zn at 2.26–2.27 Å, 0.0 μB", "r²SCAN in the perfect crystal": "4 Zn at 2.36 Å, 0.0 μB", "binding_eV": {"r²SCAN": 0.07, "HSE06": 0.06}}, "−2": {"r²SCAN at the core": "not calculated", "r²SCAN in the perfect crystal": "leaves electrons in a band"}}, "charge_levels": {"about": "Transitions between the charges that count, in eV above the perfect crystal's valence edge, so with no shallow, hydrogen-like ones. HSE06 has only the charges that r²SCAN makes stable, or nearly so, in or near its gap, at the core or in the crystal. The core's are given only within the window in which the clean core stays neutral, as judged by the clean array's bands and by opening or forming a bond to trap two carriers, with like trials of one. Here it's narrowed by a deeper trap, which separate runs found by relaxing a guest's charged form without the guest.", "r²SCAN": {"crystal's_gap": 1.88, "in_the_perfect_crystal": "none found", "window": [0.73, 1.77], "at_the_core": "none found", "binding_eV_with_the_Fermi_level_at_the_window's_ends": [0.09, 0.07]}, "HSE06": {"crystal's_gap": 2.42, "in_the_perfect_crystal": "none found", "window": [1.09, 2.31], "at_the_core": "none found", "binding_eV_with_the_Fermi_level_at_the_window's_ends": [0.06, 0.06]}}, "by_place": {"about": "r²SCAN's binding at each unlike place that it relaxed, with the charge 0 there and in the perfect crystal.", "columns": ["x from the core's middle (Å)", "y", "the clean site's volume (% over the crystal's)", "nearest atoms", "binding (eV)"], "rows": [[-1.9, -0.4, 7.0, "3 Zn at 2.26–2.27 Å", 0.07], [1.4, -0.4, 8.7, "3 Zn at 2.26–2.27 Å", 0.06], [-1.8, -0.3, -0.4, "4 Zn at 2.30–2.46 Å", 0.05], [-2.0, -0.5, -0.4, "3 Zn at 2.26–2.27 Å", 0.05], [-0.8, -3.6, -2.4, "4 Zn at 2.32–2.39 Å", 0.04], [1.4, -0.5, -0.2, "3 Zn at 2.25–2.29 Å", 0.04], [-8.8, -10.2, 0.0, "4 Zn at 2.36 Å", 0.0, "between the dislocations"], [-1.9, -0.4, -0.4, "3 Zn at 2.25–2.27 Å", -0.06]]}, "structures_in_r²SCAN": {"about": "Of the main states. Atoms are given in Å from the guest, with z along the line, and at the core y normal to {111}. The crystal's nearest neighbours are 2.45 Å apart. A Löwdin charge depends on its basis, and suits only a comparison of the two places.", "clean_core": {"period_ang": 8.01, "in_8.01_ang_of_line": {"rings_of_3_4_5_or_7_atoms": {"4": 1}, "atoms_without_their_four_usual_neighbours": {"Se bonded to 3 Zn": 2}}, "shortest_and_longest_bonds_ang": {"Zn–Se": [2.36, 2.58]}, "least_and_greatest_bond_angle_deg": [85, 134]}, "at_the_core": {"ang_from_the_core's_middle": 1.9, "side": "level with its middle", "clean_site's_Voronoi_volume_percent_over_the_crystal's": 7.0, "clean_site's_neighbours": {"Zn": 3}, "electron's_potential_energy_at_the_clean_site_over_the_far_atoms'_eV": 1.15, "nearest_atoms": "3 Zn at 2.26–2.27 Å", "ang_off_its_site": 0.12, "host_atoms_that_moved_over_0.3_bonds": 0, "Lowdin_charge_e": -1.06, "moment_added_to_the_cell_muB": 0.0, "atoms": ["S 0.00 0.00 0.00", "Zn -2.09 0.85 -0.01", "Zn 1.18 0.75 -1.77", "Zn -0.06 -2.26 -0.25", "Se 3.22 0.01 0.96", "Zn 2.09 0.79 2.89", "Se 1.07 -3.19 1.73", "Se -1.90 3.33 0.32", "Se -3.36 0.10 1.99", "Se -3.36 0.11 -2.01", "Se 1.62 3.24 -1.50", "Se -2.35 -3.19 -0.14", "Se 0.03 0.07 -3.97", "Se 0.03 0.08 4.02", "Se 1.08 -3.21 -2.25", "Zn 0.49 4.02 0.52", "Zn 3.37 -2.32 1.45", "Se 3.25 0.05 -2.93"]}, "in_the_perfect_crystal": {"nearest_atoms": "4 Zn at 2.36 Å", "ang_off_its_site": 0.0, "host_atoms_that_moved_over_0.3_bonds": 0, "Lowdin_charge_e": -1.08, "moment_added_to_the_cell_muB": 0.0, "relaxation_volume_from_the_cell's_pressure_ang3": -6.8, "atoms": ["S 0.00 0.00 0.00", "Zn 0.00 -2.36 0.00", "Zn -1.11 0.79 1.93", "Zn 2.23 0.79 0.00", "Zn -1.11 0.79 -1.93", "Se -1.15 3.25 1.99", "Se 1.15 -3.25 1.99", "Se -1.15 3.25 -1.99", "Se -3.44 0.00 1.99", "Se -3.44 0.00 -1.99", "Se 3.45 0.00 1.99", "Se 1.15 -3.25 -1.99", "Se 2.30 3.25 0.00", "Se -2.30 -3.25 0.00", "Se 3.45 0.00 -1.99", "Se 0.00 0.00 3.98", "Se 0.00 0.00 -3.98"]}}, "run_times": ["r²SCAN relaxation of the host alone in the dipole's cell, with a search for lower electronic states, in our DFT code (576 atoms): 45 s on one H100.", "a search of a defect's sites and shapes, with the learned potential PET-MAD, 2 runs (576 atoms): 143 to 215 s each on 16 vCPUs (AMD EPYC, Intel Xeon).", "r²SCAN relaxation of the defect in the dipole's cell, with a search for lower electronic states, in our DFT code, 22 runs (576 atoms): 44 to 363 s each on one H100.", "relaxations with a learned potential, and not DFT, 8 runs (576 atoms): 5 to 9 s each on one shared H100.", "r²SCAN relaxation of the host after the guest has left, in the dipole's cell, with a search for lower electronic states, in our DFT code, 7 runs (576 atoms): 51 to 69 s each on one H100.", "HSE06 single point of the defect in the dipole's cell, with a search for lower electronic states, in our DFT code, 5 runs (576 atoms): 100 to 107 s each on one H100.", "HSE06 single point of the host alone in the dipole's cell, with a search for lower electronic states, in our DFT code (576 atoms): 102 s on one H100.", "r²SCAN relaxation of carriers that the clean core traps, in the dipole's cell, with a search for lower electronic states, in our DFT code, 7 runs (576 atoms): 47 to 299 s each on one H100.", "HSE06 single point of carriers that the clean core traps, in the dipole's cell, with a search for lower electronic states, in our DFT code, 3 runs (576 atoms): 99 to 110 s each on one H100.", "dielectric-dependent r²SCAN hybrid single point of the defect in the dipole's cell, with a search for lower electronic states, in our DFT code (576 atoms): 140 s on one H100.", "dielectric-dependent r²SCAN hybrid single point of the host alone in the dipole's cell, with a search for lower electronic states, in our DFT code (576 atoms): 134 s on one H100.", "r²SCAN relaxation of the host alone in the perfect supercell, with a search for lower electronic states, in our DFT code (576 atoms): 46 s on one H100.", "r²SCAN relaxation of the defect in the perfect supercell, with a search for lower electronic states, in our DFT code, 3 runs (576 atoms): 44 to 55 s each on one H100.", "HSE06 single point of the defect in the perfect supercell, with a search for lower electronic states, in our DFT code (576 atoms): 102 s on one H100.", "HSE06 single point of the host alone in the perfect supercell, with a search for lower electronic states, in our DFT code (576 atoms): 96 s on one H100.", "dielectric-dependent r²SCAN hybrid single point of the defect in the perfect supercell, with a search for lower electronic states, in our DFT code (576 atoms): 137 s on one H100.", "dielectric-dependent r²SCAN hybrid single point of the host alone in the perfect supercell, with a search for lower electronic states, in our DFT code (576 atoms): 143 s on one H100."]}